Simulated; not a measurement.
{"formula": "CaMgNi4", "space_group": "F-43m", "property": "magnetocrystalline anisotropy and orbital moments", "method": {"name": "r²SCAN with spin–orbit coupling, by second variation with a local stand-in for r²SCAN's exchange–correlation kernel in the spins' response", "program": "dft", "known_error": "We haven't tested its orbital moments against measurements."}, "notes": ["Orbital moments are means over a site's atoms, within atomic spheres, in second variation, and positive where parallel to the atom's spin.", "The finest k-mesh has 432 points, with 58 empty bands and a smearing of 0.1 eV."], "caution": "The crystal's structure or ground state is in some doubt; see the notes after the results.", "structure": {"cell": {"a": 6.946}, "sites": [["Ca", "4a", 0, 0, 0], ["Mg", "4c", 0.25, 0.25, 0.25], ["Ni", "16e", 0.6242, 0.6242, 0.6242]], "relaxed_in": "r²SCAN", "starting_structure": "a calculated one from the Materials Project"}, "values": {"anisotropy_constant_MJ_per_m3": null, "spin_magnetisation_T": 0.18, "orbital_moments_μB": {"spins along a": {"Ni": 0.032}}}, "ground_state": {"method": "r²SCAN", "program": "dft", "energy_above_hull_meV_per_atom": 7, "magnetic_order": "ferromagnetic"}, "notes_on_the_results": {"notes": ["Spin–orbit coupling is added to the collinear state by second variation. In r²SCAN the spin moments within atomic spheres are Ni 0.38 μB.", "The crystal and its order are cubic, so to second order in the coupling no direction is favoured. The fourth-order constant that is left isn't calculated. In a metal it is usually some hundredths of a MJ/m³, but can be much more where an atom has a large orbital moment.", "The remaining notes are on the crystal's structure and ground state.", "DFT often gives a metal weak moments that the real one lacks, so this one's may not be real."]}, "run_times": {"this_property": ["r²SCAN single point with force-theorem magnetic anisotropy (6 atoms, 432 k-points, spin-polarised): 24 s on 4 vCPUs (AMD EPYC)."]}}